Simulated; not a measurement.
{"formula": "TmNbO4", "space_group": "C2/c", "property": "band gap under pressure", "method": {"name": "r²SCAN, from cells of slightly less and more volume with the shape and atoms relaxed, at 0 K", "program": "our DFT code", "known_error": "In our tests of r²SCAN on nine mostly stiff crystals without moments, the gap's dE/d ln V was on average 1.0 eV from the measured one and its dE/dP 7 meV per GPa, though a soft crystal's error per GPa can be many times that; none of those tests used our PAW files with 4f in the core."}, "notes": ["With 4f held in the core, the band edges are those of the other electrons, and the real crystal may have a 4f level between them.", "The remaining notes are on the crystal's structure and ground state.", "Tm is calculated as trivalent, with its 4f electrons held in the core, so their moment and levels are left out. Its PAW file is pslibrary's, regenerated with an added f projector that was set by agreement with VASP.", "Tm's empty 4f level may really lie below the conduction band, and narrow the gap.", "The gap in r²SCAN is usually too narrow, unless a real 4f level lies inside it."], "caution": "Some of these results are doubtful; see the notes after them.", "structure": {"cell": {"a": 7.015, "b": 10.822, "c": 5.054, "beta": 132.14}, "sites": [["Tm", "4e", 0, 0.1281, 0.25], ["Nb", "4e", 0, 0.6097, 0.25], ["O", "8f", 0.1649, 0.2879, 0.663], ["O", "8f", 0.2499, 0.0322, 0.7934]], "relaxed_in": "r²SCAN", "starting_structure": "a calculated one from the Materials Project"}, "values": {"gap_slope_with_pressure_meV_per_GPa": -1.9, "gap_slope_with_log_volume_eV": 0.31, "least_direct_gap_slope_with_log_volume_eV": -0.95, "hydrostatic_bulk_modulus_GPa": 162}, "ground_state": {"method": "r²SCAN", "program": "our DFT code", "energy_above_hull_meV_per_atom": 0, "band_gap_eV": 4.13, "magnetic_order_without_4f_moments": "none"}, "notes_on_the_results": {"notes": ["With 2% less and more volume (steps of 0.02 in ln V), and the shape and atoms relaxed, the pressure changes by +3.39 and −3.07 GPa, which is a bulk modulus of 162 GPa. Each 1% of volume changes a by 0.32%, b by 0.45% and c by 0.27%, and the angles too.", "The r²SCAN gap changes by −3 meV when squeezed and by +9 meV when stretched, so dE/d ln V is 0.31 eV and dE/dP is −1.9 meV per GPa. The two sides differ, so that slope is rough.", "The least direct gap changes by +20 meV when squeezed and by −18 meV when stretched, so its dE/d ln V is −0.95 eV and its dE/dP is 5.9 meV per GPa.", "A slope of under 1 eV in the volume is within the method's error, so even its sign is unsure."]}, "run_times": {"this_property": ["Our DFT code, r²SCAN relaxation in a fixed cell, 9 runs (12 atoms, 288 k-points): from 11 s (3 steps) to 28 s (6 steps) on 16 vCPUs (AMD EPYC), summing to 2.8 min.", "Our DFT code, r²SCAN single point with band energies, 3 runs (12 atoms, 75 k-points): from 13 s (bands at 66 k-points) to 15 s (bands at 46 k-points) on 4 vCPUs (AMD EPYC), summing to 41 s.", "Together these used 47 vCPU-minutes."]}}